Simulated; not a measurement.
{"formula": "Nb3MoO8", "space_group": "Cm", "property": "a calculation that gave no result", "of": {"calculation": "spin-polarised G₀W₀", "settings": {"start": "r²SCAN"}}, "method": {"name": "spin-polarised G₀W₀, for the crystal as relaxed in r²SCAN+U (U = 2.7 eV on Mo)", "program": "VASP 6.6.1"}, "notes": ["The remaining notes are on the crystal's structure and ground state.", "The gap in r²SCAN+U may be too narrow, but a U on Mo or W can also open a gap in a crystal that is really a metal.", "r²SCAN+U can choose the wrong magnetic order, or give one to a crystal that really has none."], "caution": "The crystal's structure or ground state is in some doubt; see the notes after the results.", "structure": {"cell": {"a": 12.698, "b": 4.034, "c": 6.819, "beta": 107.48}, "sites": [["Nb", "2a", 0, 0, 0], ["Nb", "2a", 0.097, 0, 0.5804], ["Nb", "2a", 0.3037, 0, 0.0141], ["Mo", "2a", 0.4032, 0, 0.6029], ["O", "2a", 0.0596, 0, 0.2875], ["O", "2a", 0.143, 0, 0.9359], ["O", "2a", 0.2506, 0, 0.6647], ["O", "2a", 0.3416, 0, 0.2897], ["O", "2a", 0.4592, 0, 0.9453], ["O", "2a", 0.5668, 0, 0.5879], ["O", "2a", 0.8321, 0, 0.9772], ["O", "2a", 0.9449, 0, 0.6518]], "relaxed_in": "r²SCAN+U (U = 2.7 eV on Mo)", "starting_structure": "a calculated one from the Alexandria database"}, "ground_state": {"method": "r²SCAN+U", "program": "our DFT code", "energy_above_hull_meV_per_atom": 108, "magnetic_order": "antiferromagnetic", "kind_of_order_is_decided_in_this_method": false}, "notes_on_the_results": {"notes": ["In so large a cell the basis's effect is found with parallel spins, and with those r²SCAN+U left no gap.", "The remaining notes are on the crystal's structure and ground state.", "Started from a learned potential's guess instead, DFT relaxes the crystal into another form, with space group P1 and 13.73 Å³ per atom, which is 19 meV per atom lower, and which the energy above the hull doesn't count.", "The lowest calculated mixture of competing phases rests on the fitted energy of Mo, with which that metal's compounds are usually off by 0.1 eV for each of its atoms, and seldom by over 0.3. Alloys and other metal-rich compounds of Mo are left out in r²SCAN+U, and one of them might lower the mixture.", "In its magnetic order, a distortion strains the crystal by up to 0.2% and shifts atoms by up to 0.02 Å, which is averaged out in the structure that is given."]}, "run_times": {"this_calculation": ["VASP, ground state for G₀W₀, unfinished, 2 runs (12 atoms, 3 k-points): 32 s to 2.0 min each on 16 vCPUs."]}}